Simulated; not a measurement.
{"formula": "GaAlO3", "space_group": "R32", "property": "core-level shift in X-ray photoemission", "of": {"line": "Al 2p", "reference": "aluminium, in space group 225"}, "method": {"name": "r²SCAN without spin–orbit coupling, with a core electron taken out of one atom in a supercell of 80 atoms, and the valence electrons relaxed (ΔSCF). Our own script subtracts the reference crystal's result", "program": "VASP 6.6.1, with our DFT code and pydefect 0.10.1 for a charged supercell's images", "known_error": "In our tests on 16 lines of oxides with a gap, 11 shifts were 0.4 to 1.5 eV above the measured ones, by 1.1 on average, and the others, which were Ti's and those of the narrow-gap Bi₂O₂Se, were up to 0.8 below them."}, "notes": ["The hole leaves the supercell charged. The screening part includes a correction of +0.66 eV for its periodic images, with the electrons' permittivity of 3.4 to 3.5 that our DFT code gives in r²SCAN.", "Where Al is bonded to oxygen or fluorine, as here, its line is less sure than usual. In our tests on oxides, a second code's shifts differed from VASP's by 0.3 to 0.5 eV.", "Counted from the valence band's top, as the known error's measurements of such crystals are too, a shift tells as much of that top as of the atom's charge. Counted from the Fermi level, as most spectra are, the line would lie higher by up to that top's real distance from the conduction band. The top is r²SCAN's, whose error differs between kinds of state, so a small shift between two crystals with unlike tops may be the functional's.", "A positive shift is a higher binding energy than the reference's. The initial-state part is from the level's depth in the ground state, and the screening part is positive where the hole is screened less well than in the reference. Satellites, vibrations and surfaces are left out.", "The level's depth is from the crystal's own cell, and the screening part from two runs of the supercell with the same settings, with the hole and without. There the hole's atom is a species of its own, and the others may have softer PAW files.", "The reference was calculated at its measured structure.", "The remaining notes are on the crystal's structure and ground state.", "The gap in r²SCAN is typically 20 to 30% too narrow, by our tests."], "structure": {"cell": {"a": 4.876, "c": 13.212}, "sites": [["Ga", "6c", 0, 0, 0.1043], ["Al", "6c", 0, 0, 0.3971], ["O", "9d", 0.3165, 0, 0], ["O", "9e", 0.7055, 0, 0.5]], "relaxed_in": "r²SCAN", "starting_structure": "an ordered model of a disordered alloy, made by putting other elements into a structure from the Materials Project or the Crystallography Open Database and relaxing it with the learned potential PET-OMat"}, "values": {"binding_energy_from_the_valence_band_top_eV": 71.9, "binding_energy_shift_eV": -0.8, "initial_state_part_eV": -3.12, "screening_part_eV": 2.32, "counted_from": "the valence band's top", "reference_counted_from": "the Fermi level"}, "ground_state": {"method": "r²SCAN", "program": "our DFT code", "energy_above_hull_meV_per_atom": 20, "magnetic_order": "none"}, "run_times": {"this_property": ["Our DFT code, r²SCAN DFPT permittivity and Born charges with their ground state (10 atoms, 100 k-points, further k-points of its own for the field's response): 11 s on 4 vCPUs (AMD EPYC).", "pydefect, image-charge correction: 3 s on 4 vCPUs (AMD EPYC).", "Its runs, timed or not, include those on its reference."]}}